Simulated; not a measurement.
{"material": "amorphous P₀.₈Ta₀.₂O₂.₅ on 4H-SiC", "family": "amorphous insulators on GaN and silicon carbide", "design": {"channel": "4H-SiC", "host": "P", "guest": "Ta", "share": 0.2, "nitrogen": 0}, "what": "one periodic stack of amorphous P₀.₈Ta₀.₂O₂.₅ and 4H-SiC(0001), with two interfaces", "formula": "Ta6C120H24O87P24Si120", "method": "Quenched from the melt with the learned potential PET-MAD, and partly relaxed in r²SCAN with the channel's inner planes held. The barriers use this stack's line-up, HSE06 edges for the channel, and dielectric-dependent PBE0 edges for the vibrating glass. The channel is two mirrored halves, whose backs are capped with hydrogen and face each other across a gap.", "check_against_measurements": {"summary": "Barriers for holes were compared with 18 photoemission values from three groups, mostly of simple oxides on GaN. A change of insulator within one group's values was 0.63 eV off, against 1.03 eV for predicting no change, but among the metal oxides alone it was hardly better than predicting no change. Barriers for electrons failed the same check (1.6 eV off, no better than no change), and oxynitrides, the interface's own dipole and the other properties are unchecked.", "properties": {"barrier for holes": {"bar": "missed, with an error in a change of 0.63 eV, where 0.5 was allowed and predicting no change gives 1.03", "least_change_taken_as_resolved": "0.65 eV"}}, "failed": {"barrier for electrons": "an error in a change of 1.63 eV, against a bar of 0.50 and 1.60 for predicting no change"}}, "known_limit": "Against 12 measured cases on GaN and SiC, ten of this method's conduction edges were within about 0.8 eV, as often high as low. MgO's was about 3 eV too low, and that of an oxide of Al and Ti 1.5 eV too high. So a change in the barrier for electrons between insulators was no better than predicting none.", "caveats": ["By our own rule, a cell is partly crystallised if its cations' strongest Bragg peak is over half a perfect crystal's. Glassy ones have 0.15 to 0.4 of it, and some lie between.", "The hybrid's gaps of these glasses can miss those of real films by about 2 eV either way. Silica's is 9.9 eV against a measured 8.9 (Afanas'ev and Stesmans, 2000), and MgO's barriers on GaN are 2.3 eV for holes and 0.1 for electrons, against a measured 1.2 and 2.8 (Supardan and colleagues, 2019)."], "quench_ps": 14.1, "partly_crystallised": false, "strongest_bragg_peak_of_the_cations": 0.259, "barriers_ev": {"electrons": 3.056, "holes": 1.173}, "r2scan_gap_at_one_k_point_ev": 1.676, "largest_force_left_ev_angstrom": 0.097, "structure_from_learned_potential": {"lattice_angstrom": [[9.228, 5.328, 0.0], [-9.228, 5.328, 0.0], [0.0, 0.0, 48.87]], "sites_fractional": [["Si", 0.0025, 0.5042, 0.5589], ["Si", 0.1675, 0.8383, 0.5594], ["Si", 0.9878, 0.9988, 0.563], ["Si", 0.1668, 0.3417, 0.5612], ["Si", 0.3304, 0.6679, 0.5592], ["Si", 0.3304, 0.1635, 0.5608], ["Si", 0.5023, 0.5022, 0.5601], ["Si", 0.6672, 0.8411, 0.5595], ["Si", 0.4924, 0.0007, 0.5606], ["Si", 0.666, 0.3391, 0.5612], ["Si", 0.8292, 0.6661, 0.5606], ["Si", 0.8399, 0.1696, 0.5589], ["C", 0.1663, 0.6713, 0.5466], ["C", 0.3315, 0.0024, 0.5459], ["C", 0.1618, 0.1679, 0.5509], ["C", 0.3354, 0.5023, 0.5478], ["C", 0.4976, 0.8358, 0.5483], ["C", 0.4971, 0.3324, 0.5479], ["C", 0.6659, 0.6714, 0.5477], ["C", 0.8316, 0.0013, 0.5459], ["C", 0.6666, 0.1689, 0.5503], ["C", 0.8335, 0.5019, 0.5478], ["C", 0.9967, 0.8355, 0.5495], ["C", 0.0015, 0.3377, 0.5467], ["Si", 0.1666, 0.6677, 0.5085], ["Si", 0.3332, 0.0004, 0.5083], ["Si", 0.1653, 0.1667, 0.5102], ["Si", 0.3338, 0.5, 0.5091], ["Si", 0.4994, 0.8338, 0.5092], ["Si", 0.4992, 0.3327, 0.5092], ["Si", 0.6666, 0.6678, 0.5091], ["Si", 0.8335, 0.9999, 0.5084], ["Si", 0.6664, 0.1672, 0.5098], ["Si", 0.8334, 0.5003, 0.5091], ["Si", 0.999, 0.8339, 0.5097], ["Si", 0.0005, 0.3339, 0.5086], ["C", 0.1667, 0.5, 0.4965], ["C", 0.3333, 0.8333, 0.4965], ["C", 0.1667, 1.0, 0.4965], ["C", 0.3333, 0.3333, 0.4965], ["C", 0.5, 0.6667, 0.4965], ["C", 0.5, 0.1667, 0.4965], ["C", 0.6667, 0.5, 0.4965], ["C", 0.8333, 0.8333, 0.4965], ["C", 0.6667, 1.0, 0.4965], ["C", 0.8333, 0.3333, 0.4965], ["C", 0.0, 0.6667, 0.4965], ["C", 0.0, 0.1667, 0.4965], ["Si", 0.1667, 0.5, 0.4577], ["Si", 0.3333, 0.8333, 0.4577], ["Si", 0.1667, 1.0, 0.4577], ["Si", 0.3333, 0.3333, 0.4577], ["Si", 0.5, 0.6667, 0.4577], ["Si", 0.5, 0.1667, 0.4577], ["Si", 0.6667, 0.5, 0.4577], ["Si", 0.8333, 0.8333, 0.4577], ["Si", 0.6667, 1.0, 0.4577], ["Si", 0.8333, 0.3333, 0.4577], ["Si", 0.0, 0.6667, 0.4577], ["Si", 0.0, 0.1667, 0.4577], ["C", 0.1667, 0.6667, 0.4448], ["C", 0.3333, 0.0, 0.4448], ["C", 0.1667, 0.1667, 0.4448], ["C", 0.3333, 0.5, 0.4448], ["C", 0.5, 0.8333, 0.4448], ["C", 0.5, 0.3333, 0.4448], ["C", 0.6667, 0.6667, 0.4448], ["C", 0.8333, 0.0, 0.4448], ["C", 0.6667, 0.1667, 0.4448], ["C", 0.8333, 0.5, 0.4448], ["C", 0.0, 0.8333, 0.4448], ["C", 0.0, 0.3333, 0.4448], ["Si", 0.1667, 0.6667, 0.4062], ["Si", 0.3333, 0.0, 0.4062], ["Si", 0.1667, 0.1667, 0.4062], ["Si", 0.3333, 0.5, 0.4062], ["Si", 0.5, 0.8333, 0.4062], ["Si", 0.5, 0.3333, 0.4062], ["Si", 0.6667, 0.6667, 0.4062], ["Si", 0.8333, 0.0, 0.4062], ["Si", 0.6667, 0.1667, 0.4062], ["Si", 0.8333, 0.5, 0.4062], ["Si", 0.0, 0.8333, 0.4062], ["Si", 0.0, 0.3333, 0.4062], ["C", 1.0, 0.5, 0.3934], ["C", 0.1667, 0.8333, 0.3934], ["C", 0.0, 0.0, 0.3934], ["C", 0.1667, 0.3333, 0.3934], ["C", 0.3333, 0.6667, 0.3934], ["C", 0.3333, 0.1667, 0.3934], ["C", 0.5, 0.5, 0.3934], ["C", 0.6667, 0.8333, 0.3934], ["C", 0.5, 1.0, 0.3934], ["C", 0.6667, 0.3333, 0.3934], ["C", 0.8333, 0.6667, 0.3934], ["C", 0.8333, 0.1667, 0.3934], ["Si", 1.0, 0.5, 0.3547], ["Si", 0.1667, 0.8333, 0.3547], ["Si", 0.0, 0.0, 0.3547], ["Si", 0.1667, 0.3333, 0.3547], ["Si", 0.3333, 0.6667, 0.3547], ["Si", 0.3333, 0.1667, 0.3547], ["Si", 0.5, 0.5, 0.3547], ["Si", 0.6667, 0.8333, 0.3547], ["Si", 0.5, 1.0, 0.3547], ["Si", 0.6667, 0.3333, 0.3547], ["Si", 0.8333, 0.6667, 0.3547], ["Si", 0.8333, 0.1667, 0.3547], ["C", 0.1667, 0.6667, 0.3418], ["C", 0.3333, 0.0, 0.3418], ["C", 0.1667, 0.1667, 0.3418], ["C", 0.3333, 0.5, 0.3418], ["C", 0.5, 0.8333, 0.3418], ["C", 0.5, 0.3333, 0.3418], ["C", 0.6667, 0.6667, 0.3418], ["C", 0.8333, 0.0, 0.3418], ["C", 0.6667, 0.1667, 0.3418], ["C", 0.8333, 0.5, 0.3418], ["C", 0.0, 0.8333, 0.3418], ["C", 0.0, 0.3333, 0.3418], ["H", 0.1667, 0.6667, 0.3199], ["H", 0.3333, 0.0, 0.3199], ["H", 0.1667, 0.1667, 0.3199], ["H", 0.3333, 0.5, 0.3199], ["H", 0.5, 0.8333, 0.3199], ["H", 0.5, 0.3333, 0.3199], ["H", 0.6667, 0.6667, 0.3199], ["H", 0.8333, 0.0, 0.3199], ["H", 0.6667, 0.1667, 0.3199], ["H", 0.8333, 0.5, 0.3199], ["H", 0.0, 0.8333, 0.3199], ["H", 0.0, 0.3333, 0.3199], ["Si", 0.9913, 0.5011, 0.9991], ["Si", 0.1707, 0.8376, 0.001], ["Si", 0.002, 0.0022, 0.0008], ["Si", 0.1745, 0.3389, 0.9999], ["Si", 0.3321, 0.6612, 0.9994], ["Si", 0.3345, 0.1631, 1.0], ["Si", 0.5105, 0.5062, 0.9992], ["Si", 0.6621, 0.8282, 0.0016], ["Si", 0.495, 0.9986, 0.9998], ["Si", 0.6704, 0.3373, 0.9992], ["Si", 0.8357, 0.674, 0.0026], ["Si", 0.8351, 0.1554, 0.9971], ["C", 0.1642, 0.6642, 0.0113], ["C", 0.3347, 0.0009, 0.0146], ["C", 0.17, 0.1698, 0.0124], ["C", 0.3397, 0.5016, 0.0131], ["C", 0.4958, 0.8323, 0.0123], ["C", 0.5015, 0.333, 0.0113], ["C", 0.6679, 0.6677, 0.0151], ["C", 0.8325, 0.996, 0.0133], ["C", 0.6698, 0.1659, 0.01], ["C", 0.8313, 0.502, 0.0138], ["C", 0.0055, 0.8379, 0.0136], ["C", 0.9991, 0.3327, 0.0099], ["Si", 0.1661, 0.6659, 0.0511], ["Si", 0.3336, 0.0002, 0.0523], ["Si", 0.1677, 0.1675, 0.0514], ["Si", 0.335, 0.5005, 0.0515], ["Si", 0.4986, 0.8329, 0.0514], ["Si", 0.5003, 0.3334, 0.051], ["Si", 0.6664, 0.6666, 0.0525], ["Si", 0.8332, 0.9995, 0.0517], ["Si", 0.6676, 0.1665, 0.0506], ["Si", 0.8326, 0.5, 0.052], ["Si", 0.0012, 0.8346, 0.052], ["Si", 0.9993, 0.333, 0.0505], ["C", 0.1667, 0.5, 0.0643], ["C", 0.3333, 0.8333, 0.0643], ["C", 0.1667, 1.0, 0.0643], ["C", 0.3333, 0.3333, 0.0643], ["C", 0.5, 0.6667, 0.0643], ["C", 0.5, 0.1667, 0.0643], ["C", 0.6667, 0.5, 0.0643], ["C", 0.8333, 0.8333, 0.0643], ["C", 0.6667, 1.0, 0.0643], ["C", 0.8333, 0.3333, 0.0643], ["C", 0.0, 0.6667, 0.0643], ["C", 0.0, 0.1667, 0.0643], ["Si", 0.1667, 0.5, 0.103], ["Si", 0.3333, 0.8333, 0.103], ["Si", 0.1667, 1.0, 0.103], ["Si", 0.3333, 0.3333, 0.103], ["Si", 0.5, 0.6667, 0.103], ["Si", 0.5, 0.1667, 0.103], ["Si", 0.6667, 0.5, 0.103], ["Si", 0.8333, 0.8333, 0.103], ["Si", 0.6667, 1.0, 0.103], ["Si", 0.8333, 0.3333, 0.103], ["Si", 0.0, 0.6667, 0.103], ["Si", 0.0, 0.1667, 0.103], ["C", 0.1667, 0.6667, 0.1159], ["C", 0.3333, 0.0, 0.1159], ["C", 0.1667, 0.1667, 0.1159], ["C", 0.3333, 0.5, 0.1159], ["C", 0.5, 0.8333, 0.1159], ["C", 0.5, 0.3333, 0.1159], ["C", 0.6667, 0.6667, 0.1159], ["C", 0.8333, 0.0, 0.1159], ["C", 0.6667, 0.1667, 0.1159], ["C", 0.8333, 0.5, 0.1159], ["C", 0.0, 0.8333, 0.1159], ["C", 0.0, 0.3333, 0.1159], ["Si", 0.1667, 0.6667, 0.1546], ["Si", 0.3333, 0.0, 0.1546], ["Si", 0.1667, 0.1667, 0.1546], ["Si", 0.3333, 0.5, 0.1546], ["Si", 0.5, 0.8333, 0.1546], ["Si", 0.5, 0.3333, 0.1546], ["Si", 0.6667, 0.6667, 0.1546], ["Si", 0.8333, 0.0, 0.1546], ["Si", 0.6667, 0.1667, 0.1546], ["Si", 0.8333, 0.5, 0.1546], ["Si", 0.0, 0.8333, 0.1546], ["Si", 0.0, 0.3333, 0.1546], ["C", 1.0, 0.5, 0.1673], ["C", 0.1667, 0.8333, 0.1673], ["C", 0.0, 0.0, 0.1673], ["C", 0.1667, 0.3333, 0.1673], ["C", 0.3333, 0.6667, 0.1673], ["C", 0.3333, 0.1667, 0.1673], ["C", 0.5, 0.5, 0.1673], ["C", 0.6667, 0.8333, 0.1673], ["C", 0.5, 1.0, 0.1673], ["C", 0.6667, 0.3333, 0.1673], ["C", 0.8333, 0.6667, 0.1673], ["C", 0.8333, 0.1667, 0.1673], ["Si", 1.0, 0.5, 0.2061], ["Si", 0.1667, 0.8333, 0.2061], ["Si", 0.0, 0.0, 0.2061], ["Si", 0.1667, 0.3333, 0.2061], ["Si", 0.3333, 0.6667, 0.2061], ["Si", 0.3333, 0.1667, 0.2061], ["Si", 0.5, 0.5, 0.2061], ["Si", 0.6667, 0.8333, 0.2061], ["Si", 0.5, 1.0, 0.2061], ["Si", 0.6667, 0.3333, 0.2061], ["Si", 0.8333, 0.6667, 0.2061], ["Si", 0.8333, 0.1667, 0.2061], ["C", 0.1667, 0.6667, 0.219], ["C", 0.3333, 0.0, 0.219], ["C", 0.1667, 0.1667, 0.219], ["C", 0.3333, 0.5, 0.219], ["C", 0.5, 0.8333, 0.219], ["C", 0.5, 0.3333, 0.219], ["C", 0.6667, 0.6667, 0.219], ["C", 0.8333, 0.0, 0.219], ["C", 0.6667, 0.1667, 0.219], ["C", 0.8333, 0.5, 0.219], ["C", 0.0, 0.8333, 0.219], ["C", 0.0, 0.3333, 0.219], ["H", 0.1667, 0.6667, 0.2409], ["H", 0.3333, 0.0, 0.2409], ["H", 0.1667, 0.1667, 0.2409], ["H", 0.3333, 0.5, 0.2409], ["H", 0.5, 0.8333, 0.2409], ["H", 0.5, 0.3333, 0.2409], ["H", 0.6667, 0.6667, 0.2409], ["H", 0.8333, 0.0, 0.2409], ["H", 0.6667, 0.1667, 0.2409], ["H", 0.8333, 0.5, 0.2409], ["H", 0.0, 0.8333, 0.2409], ["H", 0.0, 0.3333, 0.2409], ["O", 0.1865, 0.8602, 0.5927], ["O", 0.8239, 0.9564, 0.6385], ["O", 0.8319, 0.3512, 0.9237], ["O", 0.0307, 0.7588, 0.8343], ["O", 0.391, 0.7077, 0.7368], ["O", 0.5302, 0.1756, 0.8173], ["O", 0.2888, 0.3004, 0.8382], ["O", 0.1672, 0.5368, 0.6358], ["O", 0.5352, 0.4363, 0.7868], ["O", 0.8384, 0.1168, 0.964], ["O", 0.6707, 0.0329, 0.669], ["O", 0.7703, 0.0849, 0.7467], ["O", 0.3906, 0.4478, 0.8818], ["P", 0.4457, 0.0557, 0.8354], ["O", 0.4502, 0.0891, 0.8666], ["Ta", 0.8617, 0.478, 0.8883], ["O", 0.3801, 0.7925, 0.6932], ["O", 0.6795, 0.8769, 0.5929], ["P", 0.3563, 0.8178, 0.7235], ["O", 0.8707, 0.2724, 0.6521], ["O", 0.2001, 0.3599, 0.9666], ["O", 0.5978, 0.6325, 0.9109], ["O", 0.0419, 0.5388, 0.8861], ["O", 0.4569, 0.9925, 0.5936], ["P", 0.5, 0.3389, 0.7631], ["Ta", 0.8973, 0.096, 0.724], ["P", 0.3214, 0.9925, 0.6081], ["O", 0.7897, 0.6574, 0.7271], ["O", 0.8014, 0.6407, 0.5937], ["O", 0.8085, 0.5585, 0.9275], ["O", 0.9072, 0.2544, 0.7024], ["P", 0.9774, 0.3606, 0.6779], ["P", 0.8716, 0.6139, 0.8403], ["O", 0.4661, 0.1817, 0.7659], ["P", 0.7561, 0.7737, 0.7397], ["O", 0.2101, 0.7987, 0.7354], ["O", 0.4091, 0.9096, 0.7834], ["O", 0.854, 0.9817, 0.6883], ["O", 0.5433, 0.5274, 0.708], ["P", 0.2162, 0.1723, 0.7459], ["O", 0.0139, 0.1616, 0.9245], ["Ta", 0.6334, 0.6744, 0.8073], ["O", 0.621, 0.4019, 0.7408], ["P", 0.1633, 0.8244, 0.8158], ["O", 0.7292, 0.4494, 0.6934], ["O", 0.3575, 0.3262, 0.7484], ["O", 0.1913, 0.8619, 0.9676], ["P", 0.2623, 0.388, 0.6821], ["O", 0.3339, 0.1346, 0.9666], ["Ta", 0.457, 0.6518, 0.7003], ["O", 0.2715, 0.9715, 0.83], ["P", 0.5475, 0.2515, 0.8797], ["O", 0.0292, 0.5092, 0.5921], ["O", 0.6441, 0.8051, 0.9688], ["P", 0.6704, 0.5027, 0.7139], ["O", 0.0077, 0.0181, 0.9676], ["O", 0.7012, 0.0711, 0.6208], ["O", 0.8355, 0.6388, 0.8697], ["O", 0.1172, 0.4884, 0.9327], ["P", 0.1684, 0.5191, 0.6068], ["O", 0.504, 0.2684, 0.907], ["O", 0.4494, 0.9801, 0.732], ["O", 0.0123, 0.5088, 0.6818], ["O", 0.8816, 0.1618, 0.591], ["P", 0.3268, 0.9944, 0.9526], ["O", 0.2395, 0.7293, 0.8172], ["P", 0.4069, 0.8173, 0.807], ["O", 0.8986, 0.9163, 0.7391], ["O", 0.3553, 0.4915, 0.9283], ["O", 0.9419, 0.9817, 0.596], ["O", 0.3786, 0.5285, 0.6667], ["P", 0.4193, 0.4086, 0.8518], ["O", 0.1717, 0.3808, 0.5943], ["O", 0.6461, 0.7868, 0.722], ["O", 0.699, 0.7254, 0.7687], ["P", 0.8224, 0.4446, 0.9457], ["O", 0.4113, 0.6948, 0.8923], ["O", 0.5279, 0.5032, 0.5935], ["O", 0.5339, 0.3558, 0.8578], ["O", 0.2714, 0.4747, 0.7092], ["O", 0.6888, 0.3578, 0.9652], ["P", 0.8087, 0.0103, 0.6085], ["O", 0.1938, 0.0892, 0.7726], ["O", 0.1048, 0.3312, 0.6694], ["O", 0.0967, 0.2041, 0.7385], ["P", 0.7357, 0.9286, 0.6671], ["O", 0.8854, 0.4818, 0.8426], ["P", 0.7048, 0.1594, 0.6471], ["O", 0.735, 0.8411, 0.822], ["O", 0.6138, 0.7763, 0.6689], ["O", 0.7031, 0.2833, 0.8751], ["O", 0.4594, 0.7148, 0.802], ["O", 0.667, 0.3703, 0.5943], ["Ta", 0.7006, 0.6983, 0.9452], ["O", 0.3239, 0.6342, 0.966], ["O", 0.6651, 0.5153, 0.6376], ["O", 0.328, 0.1333, 0.5941], ["P", 0.4375, 0.5804, 0.9014], ["O", 0.8407, 0.6985, 0.9698], ["O", 0.5502, 0.5327, 0.9666], ["Ta", 0.3004, 0.9812, 0.7578], ["O", 0.6044, 0.2124, 0.6462], ["O", 0.2841, 0.264, 0.6847], ["P", 0.9241, 0.0559, 0.9448], ["O", 0.954, 0.5109, 0.9661], ["O", 0.4785, 0.9234, 0.8324], ["P", 0.6647, 0.5062, 0.6083], ["O", 0.319, 0.9846, 0.9233], ["O", 0.5152, 0.5567, 0.8383], ["O", 0.3061, 0.6507, 0.5924], ["O", 0.8236, 0.8999, 0.9326], ["O", 0.3115, 0.9819, 0.6374], ["O", 0.7806, 0.6164, 0.817], ["P", 0.2372, 0.4932, 0.947], ["O", 0.4639, 0.9933, 0.9664], ["O", 0.1376, 0.8443, 0.7865], ["O", 0.2481, 0.0748, 0.727]]}, "structure_after_r2scan": {"lattice_angstrom": [[9.228, 5.328, 0.0], [-9.228, 5.328, 0.0], [0.0, 0.0, 48.87]], "sites_fractional": [["Si", 0.0024, 0.5018, 0.5597], ["Si", 0.1683, 0.837, 0.56], ["Si", 0.9888, 0.9977, 0.563], ["Si", 0.1663, 0.3388, 0.5613], ["Si", 0.33, 0.6656, 0.5599], ["Si", 0.3312, 0.1627, 0.5608], ["Si", 0.5022, 0.5004, 0.5605], ["Si", 0.667, 0.8386, 0.5599], ["Si", 0.4935, 0.9999, 0.5608], ["Si", 0.666, 0.3367, 0.5611], ["Si", 0.8294, 0.6643, 0.561], ["Si", 0.8383, 0.166, 0.5598], ["C", 0.1661, 0.6695, 0.5471], ["C", 0.3318, 0.0009, 0.546], ["C", 0.1625, 0.1665, 0.5508], ["C", 0.3354, 0.5007, 0.548], ["C", 0.4973, 0.8338, 0.5487], ["C", 0.4974, 0.3314, 0.5479], ["C", 0.666, 0.6697, 0.5479], ["C", 0.8313, 0.9994, 0.5461], ["C", 0.6669, 0.1674, 0.5501], ["C", 0.8341, 0.5005, 0.548], ["C", 0.9972, 0.8339, 0.5498], ["C", 0.0002, 0.3348, 0.5472], ["Si", 0.1665, 0.6674, 0.5089], ["Si", 0.3332, 0.0001, 0.5086], ["Si", 0.1654, 0.1664, 0.5103], ["Si", 0.334, 0.4998, 0.5093], ["Si", 0.4992, 0.8332, 0.5094], ["Si", 0.4992, 0.3325, 0.5094], ["Si", 0.6666, 0.6675, 0.5093], ["Si", 0.8334, 0.9996, 0.5086], ["Si", 0.6666, 0.1669, 0.5099], ["Si", 0.8337, 0.5, 0.5093], ["Si", 0.999, 0.8335, 0.51], ["Si", 0.0, 0.3334, 0.509], ["C", 0.1667, 0.5, 0.4965], ["C", 0.3333, 0.8333, 0.4965], ["C", 0.1667, 1.0, 0.4965], ["C", 0.3333, 0.3333, 0.4965], ["C", 0.5, 0.6667, 0.4965], ["C", 0.5, 0.1667, 0.4965], ["C", 0.6667, 0.5, 0.4965], ["C", 0.8333, 0.8333, 0.4965], ["C", 0.6667, 1.0, 0.4965], ["C", 0.8333, 0.3333, 0.4965], ["C", 0.0, 0.6667, 0.4965], ["C", 0.0, 0.1667, 0.4965], ["Si", 0.1667, 0.5, 0.4577], ["Si", 0.3333, 0.8333, 0.4577], ["Si", 0.1667, 1.0, 0.4577], ["Si", 0.3333, 0.3333, 0.4577], ["Si", 0.5, 0.6667, 0.4577], ["Si", 0.5, 0.1667, 0.4577], ["Si", 0.6667, 0.5, 0.4577], ["Si", 0.8333, 0.8333, 0.4577], ["Si", 0.6667, 1.0, 0.4577], ["Si", 0.8333, 0.3333, 0.4577], ["Si", 0.0, 0.6667, 0.4577], ["Si", 0.0, 0.1667, 0.4577], ["C", 0.1667, 0.6667, 0.4448], ["C", 0.3333, 0.0, 0.4448], ["C", 0.1667, 0.1667, 0.4448], ["C", 0.3333, 0.5, 0.4448], ["C", 0.5, 0.8333, 0.4448], ["C", 0.5, 0.3333, 0.4448], ["C", 0.6667, 0.6667, 0.4448], ["C", 0.8333, 0.0, 0.4448], ["C", 0.6667, 0.1667, 0.4448], ["C", 0.8333, 0.5, 0.4448], ["C", 0.0, 0.8333, 0.4448], ["C", 0.0, 0.3333, 0.4448], ["Si", 0.1667, 0.6667, 0.4062], ["Si", 0.3333, 0.0, 0.4062], ["Si", 0.1667, 0.1667, 0.4062], ["Si", 0.3333, 0.5, 0.4062], ["Si", 0.5, 0.8333, 0.4062], ["Si", 0.5, 0.3333, 0.4062], ["Si", 0.6667, 0.6667, 0.4062], ["Si", 0.8333, 0.0, 0.4062], ["Si", 0.6667, 0.1667, 0.4062], ["Si", 0.8333, 0.5, 0.4062], ["Si", 0.0, 0.8333, 0.4062], ["Si", 0.0, 0.3333, 0.4062], ["C", 1.0, 0.5, 0.3934], ["C", 0.1667, 0.8333, 0.3934], ["C", 0.0, 0.0, 0.3934], ["C", 0.1667, 0.3333, 0.3934], ["C", 0.3333, 0.6667, 0.3934], ["C", 0.3333, 0.1667, 0.3934], ["C", 0.5, 0.5, 0.3934], ["C", 0.6667, 0.8333, 0.3934], ["C", 0.5, 1.0, 0.3934], ["C", 0.6667, 0.3333, 0.3934], ["C", 0.8333, 0.6667, 0.3934], ["C", 0.8333, 0.1667, 0.3934], ["Si", 1.0, 0.5, 0.3547], ["Si", 0.1667, 0.8333, 0.3547], ["Si", 0.0, 0.0, 0.3547], ["Si", 0.1667, 0.3333, 0.3547], ["Si", 0.3333, 0.6667, 0.3547], ["Si", 0.3333, 0.1667, 0.3547], ["Si", 0.5, 0.5, 0.3547], ["Si", 0.6667, 0.8333, 0.3547], ["Si", 0.5, 1.0, 0.3547], ["Si", 0.6667, 0.3333, 0.3547], ["Si", 0.8333, 0.6667, 0.3547], ["Si", 0.8333, 0.1667, 0.3547], ["C", 0.1667, 0.6667, 0.3418], ["C", 0.3333, 0.0, 0.3418], ["C", 0.1667, 0.1667, 0.3418], ["C", 0.3333, 0.5, 0.3418], ["C", 0.5, 0.8333, 0.3418], ["C", 0.5, 0.3333, 0.3418], ["C", 0.6667, 0.6667, 0.3418], ["C", 0.8333, 0.0, 0.3418], ["C", 0.6667, 0.1667, 0.3418], ["C", 0.8333, 0.5, 0.3418], ["C", 0.0, 0.8333, 0.3418], ["C", 0.0, 0.3333, 0.3418], ["H", 0.1667, 0.6667, 0.3199], ["H", 0.3333, 0.0, 0.3199], ["H", 0.1667, 0.1667, 0.3199], ["H", 0.3333, 0.5, 0.3199], ["H", 0.5, 0.8333, 0.3199], ["H", 0.5, 0.3333, 0.3199], ["H", 0.6667, 0.6667, 0.3199], ["H", 0.8333, 0.0, 0.3199], ["H", 0.6667, 0.1667, 0.3199], ["H", 0.8333, 0.5, 0.3199], ["H", 0.0, 0.8333, 0.3199], ["H", 0.0, 0.3333, 0.3199], ["Si", 0.9921, 0.4973, 0.0001], ["Si", 0.1693, 0.8346, 0.0014], ["Si", 0.0015, 0.0013, 0.0007], ["Si", 0.172, 0.3408, 0.9994], ["Si", 0.3354, 0.6625, 0.9998], ["Si", 0.3333, 0.1614, 0.9996], ["Si", 0.5088, 0.5048, 0.9993], ["Si", 0.6627, 0.8289, 0.0022], ["Si", 0.4941, 0.9974, 0.9997], ["Si", 0.6713, 0.3355, 0.9988], ["Si", 0.8351, 0.6712, 0.0016], ["Si", 0.8345, 0.1547, 0.9979], ["C", 0.1654, 0.6627, 0.0116], ["C", 0.3337, 0.9998, 0.0146], ["C", 0.1698, 0.1706, 0.0117], ["C", 0.3387, 0.5003, 0.0132], ["C", 0.4967, 0.833, 0.0128], ["C", 0.5015, 0.3316, 0.0108], ["C", 0.6685, 0.667, 0.0148], ["C", 0.8328, 0.9954, 0.0137], ["C", 0.6687, 0.1643, 0.0101], ["C", 0.8313, 0.5012, 0.0137], ["C", 0.0035, 0.8357, 0.0133], ["C", 0.998, 0.3302, 0.0112], ["Si", 0.1664, 0.6656, 0.0511], ["Si", 0.3335, 0.0001, 0.0521], ["Si", 0.1677, 0.1679, 0.051], ["Si", 0.3347, 0.4999, 0.0514], ["Si", 0.4987, 0.8331, 0.0515], ["Si", 0.5003, 0.333, 0.0507], ["Si", 0.6668, 0.6664, 0.0523], ["Si", 0.8333, 0.9993, 0.0518], ["Si", 0.6672, 0.1661, 0.0505], ["Si", 0.8324, 0.5, 0.0518], ["Si", 0.0005, 0.8339, 0.0518], ["Si", 0.9991, 0.3322, 0.0508], ["C", 0.1667, 0.5, 0.0643], ["C", 0.3333, 0.8333, 0.0643], ["C", 0.1667, 1.0, 0.0643], ["C", 0.3333, 0.3333, 0.0643], ["C", 0.5, 0.6667, 0.0643], ["C", 0.5, 0.1667, 0.0643], ["C", 0.6667, 0.5, 0.0643], ["C", 0.8333, 0.8333, 0.0643], ["C", 0.6667, 1.0, 0.0643], ["C", 0.8333, 0.3333, 0.0643], ["C", 0.0, 0.6667, 0.0643], ["C", 0.0, 0.1667, 0.0643], ["Si", 0.1667, 0.5, 0.103], ["Si", 0.3333, 0.8333, 0.103], ["Si", 0.1667, 1.0, 0.103], ["Si", 0.3333, 0.3333, 0.103], ["Si", 0.5, 0.6667, 0.103], ["Si", 0.5, 0.1667, 0.103], ["Si", 0.6667, 0.5, 0.103], ["Si", 0.8333, 0.8333, 0.103], ["Si", 0.6667, 1.0, 0.103], ["Si", 0.8333, 0.3333, 0.103], ["Si", 0.0, 0.6667, 0.103], ["Si", 0.0, 0.1667, 0.103], ["C", 0.1667, 0.6667, 0.1159], ["C", 0.3333, 0.0, 0.1159], ["C", 0.1667, 0.1667, 0.1159], ["C", 0.3333, 0.5, 0.1159], ["C", 0.5, 0.8333, 0.1159], ["C", 0.5, 0.3333, 0.1159], ["C", 0.6667, 0.6667, 0.1159], ["C", 0.8333, 0.0, 0.1159], ["C", 0.6667, 0.1667, 0.1159], ["C", 0.8333, 0.5, 0.1159], ["C", 0.0, 0.8333, 0.1159], ["C", 0.0, 0.3333, 0.1159], ["Si", 0.1667, 0.6667, 0.1546], ["Si", 0.3333, 0.0, 0.1546], ["Si", 0.1667, 0.1667, 0.1546], ["Si", 0.3333, 0.5, 0.1546], ["Si", 0.5, 0.8333, 0.1546], ["Si", 0.5, 0.3333, 0.1546], ["Si", 0.6667, 0.6667, 0.1546], ["Si", 0.8333, 0.0, 0.1546], ["Si", 0.6667, 0.1667, 0.1546], ["Si", 0.8333, 0.5, 0.1546], ["Si", 0.0, 0.8333, 0.1546], ["Si", 0.0, 0.3333, 0.1546], ["C", 1.0, 0.5, 0.1673], ["C", 0.1667, 0.8333, 0.1673], ["C", 0.0, 0.0, 0.1673], ["C", 0.1667, 0.3333, 0.1673], ["C", 0.3333, 0.6667, 0.1673], ["C", 0.3333, 0.1667, 0.1673], ["C", 0.5, 0.5, 0.1673], ["C", 0.6667, 0.8333, 0.1673], ["C", 0.5, 1.0, 0.1673], ["C", 0.6667, 0.3333, 0.1673], ["C", 0.8333, 0.6667, 0.1673], ["C", 0.8333, 0.1667, 0.1673], ["Si", 1.0, 0.5, 0.2061], ["Si", 0.1667, 0.8333, 0.2061], ["Si", 0.0, 0.0, 0.2061], ["Si", 0.1667, 0.3333, 0.2061], ["Si", 0.3333, 0.6667, 0.2061], ["Si", 0.3333, 0.1667, 0.2061], ["Si", 0.5, 0.5, 0.2061], ["Si", 0.6667, 0.8333, 0.2061], ["Si", 0.5, 1.0, 0.2061], ["Si", 0.6667, 0.3333, 0.2061], ["Si", 0.8333, 0.6667, 0.2061], ["Si", 0.8333, 0.1667, 0.2061], ["C", 0.1667, 0.6667, 0.219], ["C", 0.3333, 0.0, 0.219], ["C", 0.1667, 0.1667, 0.219], ["C", 0.3333, 0.5, 0.219], ["C", 0.5, 0.8333, 0.219], ["C", 0.5, 0.3333, 0.219], ["C", 0.6667, 0.6667, 0.219], ["C", 0.8333, 0.0, 0.219], ["C", 0.6667, 0.1667, 0.219], ["C", 0.8333, 0.5, 0.219], ["C", 0.0, 0.8333, 0.219], ["C", 0.0, 0.3333, 0.219], ["H", 0.1667, 0.6667, 0.2409], ["H", 0.3333, 0.0, 0.2409], ["H", 0.1667, 0.1667, 0.2409], ["H", 0.3333, 0.5, 0.2409], ["H", 0.5, 0.8333, 0.2409], ["H", 0.5, 0.3333, 0.2409], ["H", 0.6667, 0.6667, 0.2409], ["H", 0.8333, 0.0, 0.2409], ["H", 0.6667, 0.1667, 0.2409], ["H", 0.8333, 0.5, 0.2409], ["H", 0.0, 0.8333, 0.2409], ["H", 0.0, 0.3333, 0.2409], ["O", 0.1914, 0.861, 0.5933], ["O", 0.8259, 0.9276, 0.6383], ["O", 0.8457, 0.316, 0.9279], ["O", 0.046, 0.6885, 0.8365], ["O", 0.4149, 0.6576, 0.7392], ["O", 0.533, 0.122, 0.8225], ["O", 0.3076, 0.23, 0.8464], ["O", 0.1695, 0.5228, 0.6368], ["O", 0.5708, 0.3951, 0.786], ["O", 0.8376, 0.1149, 0.9649], ["O", 0.6938, 0.0028, 0.6736], ["O", 0.7913, 0.0323, 0.7465], ["O", 0.4176, 0.4051, 0.8865], ["P", 0.4559, 0.0002, 0.8406], ["O", 0.4641, 0.0327, 0.872], ["Ta", 0.8763, 0.4197, 0.8892], ["O", 0.397, 0.7456, 0.6963], ["O", 0.6787, 0.8707, 0.5935], ["P", 0.3775, 0.7675, 0.7269], ["O", 0.8863, 0.2484, 0.6573], ["O", 0.1845, 0.3736, 0.966], ["O", 0.5963, 0.6229, 0.9125], ["O", 0.0512, 0.4633, 0.8852], ["O", 0.4625, 0.9952, 0.5939], ["P", 0.5242, 0.2872, 0.7639], ["Ta", 0.9229, 0.0462, 0.7249], ["P", 0.3265, 0.9949, 0.6083], ["O", 0.7964, 0.5992, 0.7343], ["O", 0.8009, 0.6366, 0.5942], ["O", 0.8324, 0.5314, 0.9251], ["O", 0.9457, 0.2147, 0.705], ["P", 0.0051, 0.3293, 0.6818], ["P", 0.8819, 0.5515, 0.8415], ["O", 0.4897, 0.1315, 0.7692], ["P", 0.7727, 0.7276, 0.7432], ["O", 0.2327, 0.7463, 0.7398], ["O", 0.4327, 0.8606, 0.7876], ["O", 0.8748, 0.9373, 0.6883], ["O", 0.5618, 0.479, 0.7098], ["P", 0.2376, 0.1193, 0.7486], ["O", 0.0148, 0.1648, 0.9253], ["Ta", 0.6504, 0.6233, 0.8106], ["O", 0.6323, 0.3341, 0.7392], ["P", 0.1817, 0.7671, 0.8195], ["O", 0.7656, 0.4282, 0.6947], ["O", 0.378, 0.2734, 0.751], ["O", 0.1872, 0.8558, 0.9681], ["P", 0.2806, 0.3476, 0.6826], ["O", 0.3293, 0.1284, 0.9662], ["Ta", 0.4799, 0.6079, 0.7019], ["O", 0.2814, 0.908, 0.8362], ["P", 0.5697, 0.1926, 0.8852], ["O", 0.03, 0.5057, 0.5931], ["O", 0.6424, 0.8087, 0.9694], ["P", 0.6907, 0.4576, 0.716], ["O", 0.0039, 0.0142, 0.9674], ["O", 0.7102, 0.0572, 0.6256], ["O", 0.8524, 0.5821, 0.8708], ["O", 0.1447, 0.5433, 0.9323], ["P", 0.1683, 0.5119, 0.6075], ["O", 0.5379, 0.2131, 0.9132], ["O", 0.4712, 0.9288, 0.7358], ["O", 0.0432, 0.4752, 0.689], ["O", 0.8707, 0.1518, 0.5921], ["P", 0.3205, 0.9864, 0.9526], ["O", 0.2609, 0.6751, 0.8205], ["P", 0.4285, 0.768, 0.8112], ["O", 0.9194, 0.8648, 0.7405], ["O", 0.3464, 0.4828, 0.9274], ["O", 0.9444, 0.9804, 0.5961], ["O", 0.4023, 0.4861, 0.6678], ["P", 0.4406, 0.3499, 0.857], ["O", 0.1701, 0.3743, 0.5945], ["O", 0.6675, 0.7388, 0.7237], ["O", 0.7177, 0.6976, 0.7727], ["P", 0.8325, 0.4238, 0.9456], ["O", 0.4078, 0.6424, 0.8833], ["O", 0.5282, 0.5, 0.5939], ["O", 0.5593, 0.3053, 0.8649], ["O", 0.2921, 0.4312, 0.7102], ["O", 0.6945, 0.3528, 0.965], ["P", 0.8088, 0.9991, 0.6098], ["O", 0.2168, 0.0386, 0.7757], ["O", 0.1291, 0.3071, 0.6685], ["O", 0.1182, 0.1502, 0.7414], ["P", 0.7519, 0.8944, 0.6683], ["O", 0.8819, 0.4121, 0.8436], ["P", 0.7195, 0.1352, 0.6538], ["O", 0.7472, 0.78, 0.8285], ["O", 0.6278, 0.7428, 0.6705], ["O", 0.7215, 0.2168, 0.8793], ["O", 0.4791, 0.6637, 0.8066], ["O", 0.6658, 0.365, 0.5944], ["Ta", 0.6966, 0.7026, 0.9459], ["O", 0.3434, 0.6428, 0.9664], ["O", 0.6658, 0.5051, 0.6378], ["O", 0.3306, 0.1338, 0.5941], ["P", 0.4383, 0.5479, 0.8997], ["O", 0.8359, 0.6893, 0.9682], ["O", 0.5458, 0.5341, 0.9667], ["Ta", 0.3228, 0.9305, 0.7615], ["O", 0.6157, 0.1828, 0.6565], ["O", 0.2887, 0.2156, 0.6852], ["P", 0.9223, 0.0574, 0.9451], ["O", 0.9587, 0.4937, 0.9673], ["O", 0.4963, 0.8729, 0.8369], ["P", 0.6646, 0.5009, 0.6085], ["O", 0.3017, 0.9668, 0.9235], ["O", 0.5294, 0.4879, 0.8402], ["O", 0.3051, 0.6451, 0.5932], ["O", 0.8185, 0.903, 0.9327], ["O", 0.3198, 0.9882, 0.6376], ["O", 0.7991, 0.5644, 0.8179], ["P", 0.2439, 0.5112, 0.9463], ["O", 0.4592, 0.9881, 0.9663], ["O", 0.1623, 0.7967, 0.7905], ["O", 0.2698, 0.0218, 0.73]]}, "definitions": "The barrier for holes is the channel's valence edge less the insulator's, and that for electrons is the insulator's conduction edge less the channel's. By our own rule, the glass's valence edge passes over one filled level for every 20 anions, which in oxides usually puts it 0.2 to 0.7 eV under the highest, and with nitrogen can put it further. Its conduction edge passes over up to as many empty levels that are spread over fewer than ten atoms.", "run_times": ["r²SCAN and HSE06 on the channel's crystal (8 atoms): 8 s on 16 vCPUs (Intel Xeon).", "melt, quench and vibrations of the glass with PET-MAD, 6 runs (105 atoms): 1,913 to 1,965 s each on 4 vCPUs (AMD EPYC).", "r²SCAN relaxation of the glass in the DFT code, 6 runs (105 atoms): 298 to 914 s each on 16 vCPUs (AMD EPYC, Intel Xeon).", "levels of the glass in the DFT code, once with HSE06 and twice with dielectric-dependent PBE0, 6 runs (105 atoms): 235 to 437 s each on 16 vCPUs (AMD EPYC, Intel Xeon).", "melt and quench of the insulator on the channel with PET-MAD, 10 runs (285 atoms): 1,349 to 1,845 s each on 16 vCPUs (AMD EPYC).", "r²SCAN relaxation of the stack in the DFT code, 10 runs (381 atoms): 317 to 1,799 s each on 16 vCPUs (Intel Xeon)."]}